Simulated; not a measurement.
{"formula": "YbCdPb", "space_group": "P-62m", "property": "electron–phonon coupling and superconductivity", "method": {"name": "An attempt at harmonic phonons and their coupling to the electrons by linear response in PBEsol, with spin–orbit coupling, and then at the isotropic Eliashberg equations, with an assumed μ* of 0.13, the conventional value (arXiv:cond-mat/9604124), which we take at the phonons' root mean square energy", "program": "dft", "known_error": "In our tests on 11 heavy superconductors it gave 0.4 to 3.4 times the measured transition temperatures, and typically 0.8 times, but no crystal in those tests has f electrons among its bands. Those runs had passed the checks that this one failed."}, "notes": ["PBEsol treats the f electrons of Yb as ordinary band electrons, which is wrong where they are nearly localised. Their repulsion, which is left out, makes them heavier, and can break pairs or bind them without phonons, so the real heat capacity and transition may be quite different.", "The second relaxation has no spin–orbit coupling.", "It's in PBEsol since we don't run r²SCAN's linear response with spin–orbit coupling.", "The remaining notes are on the crystal's structure and ground state.", "r²SCAN binds trivalent Yb too weakly, by about 0.6 eV for each Yb atom beyond its usual error, and divalent YbCl₂ by 0.4, in our tests against measurement. It also puts Yb's filled 4f levels too high, which narrows the gap of a compound of divalent Yb or closes it."], "caution": "Some of these results are doubtful; see the notes after them.", "values": {"electron_phonon_coupling_lambda": null, "superconducting_temperature_K": null}, "structure": {"cell": {"a": 7.746, "c": 4.688}, "sites": [["Yb", "3f", 0.423, 0, 0], ["Cd", "3g", 0.7504, 0, 0.5], ["Pb", "1a", 0, 0, 0], ["Pb", "2d", "1/3", "2/3", 0.5]], "relaxed_in": "r²SCAN", "starting_structure": "a calculated one from the Materials Project"}, "ground_state": {"method": "r²SCAN", "program": "dft", "energy_above_hull_meV_per_atom": 0, "magnetic_order": "none"}, "notes_on_the_results": {"notes": ["No value is given. Its phonons are real at the calculated wavevectors but come out imaginary between them, as they do in a crystal that is nearly unstable, or on a mesh that is too coarse. No larger mesh was tried, by our limits on a calculation's memory and time.", "The run's numbers follow all the same. They may be far off.", "The DFT code relaxed the crystal again in PBEsol, where its volume is 3.2% smaller. Linear response gave its harmonic phonons and their coupling to the electrons, with spin–orbit coupling, on a mesh that stands for a supercell 14 Å wide. The electrons' smearing of 0.4 eV, with which the phonons were calculated, can hide a weak charge-density wave. For the sums over the Fermi surface, the phonons and their coupling were interpolated onto a much denser mesh.", "Coupling: λ = 0.18, with 0.35 states per eV per atom at PBEsol's Fermi level. The phonons that couple have a logarithmic mean of 5.4 meV and a root mean square of 7.9 meV, so λ⟨ω²⟩ = 11 meV². That product goes inversely as the mass of the atoms that move, so it weighs light atoms most, and compares the strength of scattering only between crystals of like masses. The highest phonon is 17.7 meV.", "Phonons under 5.2 meV give half of λ. By wavevector, the 32% of the zone that couples most strongly gives half. The three lowest of the 27 branches give 38%. By the atoms that move, Yb gives 0.05, Cd gives 0.06 and Pb gives 0.07.", "Transition: the isotropic Eliashberg equations give none down to 0.1 K with an assumed repulsion of μ* = 0.13, or even 0.10.", "The coupling makes the electrons 1 + λ = 1.18 times as heavy, and with that their heat capacity over the temperature is γ = 2.90 mJ/(mol K²) per formula unit. The bands alone give a plasma energy of E = 1.5 eV and a Fermi speed of v = 0.26 × 10⁶ m/s, in the mean over directions. With no isotropic transition, no gap, penetration depth or coherence length is given.", "With an eighth of the points on the mesh for the Fermi surface, λ comes out 14% higher. That is usually mostly the coarser mesh's own error, and no error bar. The full mesh's density of states is within 3% of the converged one. The phonons' own mesh wasn't refined. At q = (0, 0, 0.5) and q = (0.5, 0, 0.5) in the reciprocal axes of the cell that is given, where a distortion would double the primitive cell, the phonons are merely interpolated, so an instability there could be missed. The usual correction of the interpolated phonons, from a finer mesh of k-points, couldn't be had, so they are interpolated plainly, which can put λ a fifth or more off.", "The remaining notes are on the crystal's structure and ground state.", "Spin–orbit coupling takes the ground state's density of states at the Fermi level from 0.32 to 0.73 per eV per atom. So large a change may come from a sharp peak, and is then unreliable."]}, "run_times": {"this_property": ["PBEsol single point, 2 runs (9 atoms): 8 s (45 k-points) and 20 s (539 k-points) on 4 vCPUs (AMD EPYC).", "PBEsol relaxation (9 atoms, 200 k-points, 6 steps): 32 s on 4 vCPUs (AMD EPYC).", "PBEsol+SOC DFPT electron–phonon coupling with its ground state, Boltzmann resistivity and Eliashberg equations (9 atoms, 96 k-points, 12-point q-mesh, 2,592-point fine k- and q-mesh): 36 min on 60 vCPUs (Intel Xeon).", "Together these used 36 vCPU-hours."]}}